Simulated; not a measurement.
{"material": "amorphous SiO₂/largely crystalline HfO₂ with an oxide layer of 75% Ge and 25% Ta", "family": "dipole layers between amorphous silica and largely crystalline hafnia", "design": {"dopant": "Ta", "codopant": "Ge", "share": 75}, "added_cations_1e14_per_cm2": {"Ge": 5.44, "Ta": 1.81}, "method": "Learned potentials made this structure. NEP89 quenched the two films, and PET-MAD relaxed them, and then, with every mass set to 25 u, melted the middle of the stack at 5000 K, held it at 3200 K for 4.5 ps, cooled it to 1400 K in 9 ps and then to 100 K, and relaxed it. r²SCAN at 500 eV (PAW, Γ point, dipole correction) then relaxed it for up to 12 steps, towards 0.12 eV/Å. Atoms tagged 0 stayed where the potentials put them, and those tagged 2 moved as one body. The undoped stacks' and crystalline oxides' values were calculated beforehand in the DFT code, with the same PAW files. A threshold shift is the vacuum step of a blank, which is the same stack with a layer of HfO₂, less this stack's.", "check_against_measurements": "This method missed its check: for six elements, differences between mean shifts were 0.32 V off, where 0.25 was allowed and predicting no change gives 0.44. That supports a large change's direction, and not its size. The other quantities are unchecked. No measured shift was compared for Ge.", "limits": "There is no silicon channel, gate metal or fixed charge, and the layer was put at the interface by hand. The potentials have no explicit long-range electrostatics. PET-MAD's energies favour large dipoles more than r²SCAN's do, so it probably exaggerates differences between layers. The slab's free faces can set its gap. The melt's height is fixed by an assumed volume for each oxide, which the added thickness mostly repeats.", "note": "This is one small glass. Its step scatters from glass to glass by 0.6 to 1.2 V, depending on the layer, so only the mean of many is a prediction. A state's shares are as the DFT code divides it among the atoms, and another division would give other shares.", "zero_of_the_shifts": "The blank only adds HfO₂ to HfO₂, which should shift nothing, yet its vacuum step lies 0.26 ± 0.05 V from that of the stack with no layer, for an unknown cause. So the zero of these shifts is unsure by about that much, and those from the blank were mostly more negative than the measured ones. This layer's mean shift is negative from the blank and positive from the stack with no layer, so the calculation doesn't show which way it moves a threshold.", "threshold_shift_of_all_cells_V": {"mean": -0.209, "standard_error": 0.072, "cells": 126, "mean_from_the_stack_with_no_layer": 0.06}, "r2SCAN": {"vacuum_step_hafnia_less_silica_eV": -0.977, "slab_gap_eV": 3.757, "highest_filled_state_shares": {"O": 0.95, "Si": 0.0, "Hf": 0.05, "Ge": 0.0, "Ta": 0.0}, "lowest_empty_state_shares": {"O": 0.36, "Si": 0.01, "Hf": 0.03, "Ge": 0.03, "Ta": 0.56}, "threshold_shift_V": -0.389, "largest_force_left_eV_per_angstrom": 0.099, "dopants": {"Ge": {"effective_coordination_number": 4.3, "oxygen_bond_angstrom": 1.791, "share_of_its_oxygens_on_Si": 0.26, "share_of_its_oxygens_on_Hf": 0.57}, "Ta": {"effective_coordination_number": 4.86, "oxygen_bond_angstrom": 1.925, "share_of_its_oxygens_on_Si": 0.44, "share_of_its_oxygens_on_Hf": 0.33}}, "Si_O_Si_bridges": 39, "oxygens_on_one_Si": 18, "O_O_bonds": 0}, "structure_from_the_learned_potentials": {"cell_angstrom": [10.5, 10.5, 29.0], "elements": "O O O O O Si Si O Si Si Si Si O O O O O O Si O O O Si O Si Si O Si Si O O O O O O Si O O O O Si O O O O Si Si Si O O O Si Si Si O O O O O O O Si O O O Si O O Si Si O O Hf O O O Hf Hf O O O O Hf O O Hf O O Hf O Hf O O O Hf O O O O O Hf Hf O O O O O O O Hf O O O O O O O Hf Hf Hf Hf O O O O O Hf O O Hf Hf O O Hf Hf O O Hf Hf O Hf Hf O O Ge O O O Ge O O O O O O Ge Ge O O O O Ge Ta Ta O O O Ge O", "tags": "0001110111010010110000111011001110100011000101001010110000100111100011111221121121211121112222111222211222222112111211222111222222121121121112211111111111111111111111111", "positions_angstrom": [[0.65, 7.372, 8.504], [7.923, 1.244, 8.733], [8.606, 9.774, 5.72], [8.694, 8.976, 12.5], [3.011, 0.567, 10.729], [7.506, 7.012, 9.893], [7.054, 9.508, 6.163], [9.051, 7.469, 9.963], [8.135, 2.87, 9.119], [6.092, 4.379, 10.862], [3.577, 5.791, 7.095], [1.296, 5.605, 16.053], [9.646, 9.429, 8.028], [1.666, 3.479, 5.168], [0.356, 9.174, 10.499], [0.365, 2.667, 7.266], [10.457, 1.678, 15.885], [6.304, 9.081, 13.803], [6.63, 6.561, 6.898], [2.725, 1.775, 6.79], [2.504, 6.864, 6.496], [7.392, 6.573, 8.343], [10.499, 5.561, 13.431], [0.248, 7.005, 12.751], [9.307, 1.125, 14.83], [6.426, 0.661, 8.47], [0.913, 2.146, 10.925], [0.268, 3.659, 10.935], [10.016, 9.482, 6.46], [9.395, 3.806, 5.395], [9.422, 3.405, 9.998], [6.703, 8.184, 10.707], [5.083, 5.979, 15.262], [0.58, 0.2, 6.277], [4.993, 1.51, 12.113], [1.262, 1.297, 7.279], [8.175, 3.65, 7.708], [7.003, 2.709, 5.469], [6.742, 3.211, 9.929], [1.21, 5.247, 14.468], [0.353, 3.848, 6.12], [1.536, 0.612, 8.708], [5.041, 6.431, 7.187], [4.412, 9.423, 11.912], [3.737, 4.37, 6.349], [4.228, 5.616, 16.557], [5.783, 1.675, 5.778], [3.136, 2.977, 5.784], [9.174, 5.596, 14.402], [4.432, 2.27, 5.051], [1.994, 9.481, 13.263], [7.929, 3.869, 6.122], [3.634, 9.229, 13.343], [2.065, 1.558, 9.935], [6.676, 9.743, 7.736], [6.801, 7.912, 5.993], [5.627, 1.62, 7.413], [6.175, 0.134, 5.336], [4.476, 4.584, 10.54], [0.434, 5.36, 6.736], [0.163, 8.031, 6.043], [10.164, 8.421, 9.241], [4.035, 7.918, 14.144], [8.447, 2.355, 14.114], [10.238, 6.564, 20.374], [0.928, 6.899, 6.949], [2.892, 5.455, 8.526], [7.207, 5.324, 6.011], [4.554, 0.318, 11.075], [3.003, 4.4, 9.763], [2.942, 2.817, 9.363], [4.017, 4.024, 16.609], [6.53, 7.867, 18.581], [1.552, 0.08, 21.936], [10.296, 8.185, 23.946], [7.352, 3.987, 19.701], [0.737, 8.478, 17.688], [3.299, 1.496, 22.419], [4.683, 8.85, 18.623], [9.817, 9.274, 18.748], [6.801, 0.126, 23.891], [3.006, 4.227, 19.274], [10.297, 6.745, 22.422], [7.16, 7.338, 15.933], [10.412, 0.921, 20.327], [8.746, 5.429, 19.589], [5.048, 7.859, 22.132], [7.369, 9.82, 17.987], [1.681, 0.63, 14.869], [5.06, 6.144, 17.941], [5.049, 9.332, 23.521], [8.56, 5.331, 21.937], [3.298, 0.127, 23.892], [8.545, 7.857, 22.135], [3.656, 10.0, 17.091], [6.647, 1.973, 17.07], [6.706, 1.258, 20.108], [6.795, 8.185, 23.949], [5.048, 2.61, 22.129], [6.8, 5.375, 23.891], [5.049, 4.082, 23.52], [1.567, 5.571, 19.842], [1.818, 9.427, 16.153], [10.301, 5.376, 23.896], [3.299, 5.377, 23.894], [3.299, 8.187, 23.947], [8.56, 0.079, 21.937], [1.551, 5.329, 21.937], [10.301, 0.125, 23.894], [0.122, 8.938, 12.43], [8.292, 6.826, 18.108], [8.549, 2.608, 22.134], [3.254, 1.079, 20.369], [6.63, 6.494, 20.129], [2.737, 6.287, 16.38], [1.548, 7.858, 22.136], [8.928, 4.527, 17.446], [4.914, 5.136, 19.79], [3.297, 6.747, 22.421], [6.796, 6.746, 22.422], [1.549, 9.332, 23.522], [1.499, 2.008, 18.577], [4.509, 0.898, 18.26], [1.548, 4.617, 10.508], [5.053, 0.083, 21.936], [10.301, 2.935, 23.944], [8.549, 9.331, 23.521], [6.797, 2.936, 23.945], [1.552, 2.608, 22.132], [1.551, 4.081, 23.521], [8.574, 10.476, 19.679], [3.301, 2.936, 23.946], [6.692, 6.701, 13.16], [3.453, 2.703, 17.949], [6.798, 1.498, 22.421], [0.026, 6.71, 16.383], [1.563, 7.027, 18.556], [8.552, 4.081, 23.521], [5.13, 10.375, 19.891], [6.839, 9.148, 20.173], [10.333, 2.984, 17.864], [10.3, 1.494, 22.42], [5.05, 5.332, 21.935], [3.414, 6.424, 20.386], [5.794, 7.438, 14.538], [5.459, 2.464, 14.595], [2.522, 2.147, 13.757], [10.322, 0.271, 13.853], [7.112, 8.288, 12.45], [8.191, 0.173, 15.479], [10.294, 4.332, 12.342], [6.388, 3.992, 12.44], [2.03, 9.815, 18.726], [1.107, 4.254, 16.926], [5.437, 9.877, 16.191], [6.92, 2.553, 18.778], [4.183, 1.703, 13.659], [3.873, 0.064, 14.311], [5.205, 3.241, 18.952], [8.696, 1.816, 18.595], [10.443, 4.184, 19.497], [6.864, 0.272, 16.612], [6.945, 3.492, 14.156], [8.512, 5.981, 16.21], [7.206, 4.601, 15.573], [7.037, 5.655, 10.633], [2.882, 1.293, 16.412], [1.594, 0.645, 19.817], [5.545, 0.374, 9.814]]}, "structure_after_r2SCAN": {"cell_angstrom": [10.5, 10.5, 29.0], "elements": "O O O O O Si Si O Si Si Si Si O O O O O O Si O O O Si O Si Si O Si Si O O O O O O Si O O O O Si O O O O Si Si Si O O O Si Si Si O O O O O O O Si O O O Si O O Si Si O O Hf O O O Hf Hf O O O O Hf O O Hf O O Hf O Hf O O O Hf O O O O O Hf Hf O O O O O O O Hf O O O O O O O Hf Hf Hf Hf O O O O O Hf O O Hf Hf O O Hf Hf O O Hf Hf O Hf Hf O O Ge O O O Ge O O O O O O Ge Ge O O O O Ge Ta Ta O O O Ge O", "tags": "0001110111010010110000111011001110100011000101001010110000100111100011111221121121211121112222111222211222222112111211222111222222121121121112211111111111111111111111111", "positions_angstrom": [[0.65, 7.372, 8.504], [7.923, 1.244, 8.733], [8.606, 9.774, 5.72], [8.681, 8.895, 12.46], [3.021, 0.536, 10.729], [7.522, 6.97, 9.89], [7.054, 9.508, 6.163], [9.06, 7.45, 9.958], [8.13, 2.859, 9.107], [6.091, 4.35, 10.848], [3.577, 5.791, 7.095], [1.322, 5.355, 15.948], [9.646, 9.429, 8.028], [1.666, 3.479, 5.168], [0.363, 9.168, 10.473], [0.365, 2.667, 7.266], [10.446, 1.447, 15.78], [6.268, 8.924, 13.758], [6.63, 6.561, 6.898], [2.725, 1.775, 6.79], [2.504, 6.864, 6.496], [7.392, 6.573, 8.343], [10.483, 5.448, 13.364], [0.232, 6.886, 12.682], [9.305, 0.914, 14.71], [6.426, 0.661, 8.47], [0.925, 2.11, 10.91], [0.271, 3.61, 10.888], [10.016, 9.482, 6.46], [9.395, 3.806, 5.395], [9.438, 3.361, 9.949], [6.688, 8.124, 10.683], [5.083, 5.723, 15.097], [0.58, 0.2, 6.277], [5.04, 1.337, 12.114], [1.262, 1.297, 7.279], [8.175, 3.65, 7.708], [7.003, 2.709, 5.469], [6.732, 3.185, 9.905], [1.211, 5.067, 14.352], [0.353, 3.848, 6.12], [1.536, 0.612, 8.708], [5.041, 6.431, 7.187], [4.386, 9.276, 11.803], [3.737, 4.37, 6.349], [4.26, 5.322, 16.409], [5.783, 1.675, 5.778], [3.136, 2.977, 5.784], [9.157, 5.47, 14.324], [4.432, 2.27, 5.051], [2.005, 9.287, 13.166], [7.929, 3.869, 6.122], [3.641, 9.033, 13.243], [2.087, 1.537, 9.934], [6.676, 9.743, 7.736], [6.801, 7.912, 5.993], [5.627, 1.62, 7.413], [6.175, 0.134, 5.336], [4.481, 4.581, 10.526], [0.434, 5.36, 6.736], [0.163, 8.031, 6.043], [10.158, 8.415, 9.231], [4.04, 7.702, 14.018], [8.436, 2.144, 14.02], [10.29, 6.244, 20.223], [0.928, 6.899, 6.949], [2.892, 5.455, 8.526], [7.207, 5.324, 6.011], [4.554, 0.207, 11.04], [3.009, 4.386, 9.756], [2.958, 2.802, 9.36], [4.04, 3.734, 16.456], [6.557, 7.558, 18.399], [1.602, -0.271, 21.783], [10.346, 7.834, 23.793], [7.399, 3.671, 19.556], [0.778, 8.185, 17.558], [3.349, 1.145, 22.266], [4.709, 8.541, 18.458], [9.836, 8.962, 18.577], [6.85, -0.224, 23.738], [3.05, 3.919, 19.117], [10.347, 6.394, 22.269], [7.106, 7.106, 15.923], [10.455, 0.582, 20.173], [8.788, 5.116, 19.472], [5.097, 7.508, 21.979], [7.396, 9.534, 17.834], [1.686, 0.406, 14.778], [5.099, 5.83, 17.783], [5.098, 8.982, 23.368], [8.609, 4.98, 21.784], [3.348, -0.224, 23.739], [8.595, 7.506, 21.982], [3.678, 9.71, 16.954], [6.691, 1.672, 16.92], [6.741, 0.938, 19.951], [6.844, 7.834, 23.796], [5.098, 2.26, 21.976], [6.85, 5.025, 23.738], [5.098, 3.731, 23.366], [1.621, 5.264, 19.687], [1.817, 9.17, 16.004], [10.351, 5.025, 23.743], [3.348, 5.027, 23.741], [3.349, 7.836, 23.794], [8.609, -0.272, 21.784], [1.6, 4.979, 21.784], [10.35, -0.226, 23.741], [0.109, 8.822, 12.379], [8.348, 6.55, 18.009], [8.599, 2.257, 21.981], [3.301, 0.762, 20.215], [6.659, 6.176, 19.968], [2.774, 6.016, 16.258], [1.598, 7.507, 21.982], [8.975, 4.261, 17.318], [4.972, 4.822, 19.64], [3.347, 6.396, 22.268], [6.846, 6.396, 22.269], [1.599, 8.981, 23.368], [1.533, 1.712, 18.446], [4.55, 0.587, 18.111], [1.55, 4.584, 10.494], [5.103, -0.267, 21.783], [10.35, 2.584, 23.79], [8.599, 8.98, 23.368], [6.847, 2.586, 23.792], [1.601, 2.257, 21.979], [1.601, 3.73, 23.368], [8.613, 10.159, 19.527], [3.351, 2.585, 23.793], [6.747, 6.574, 13.101], [3.504, 2.406, 17.811], [6.848, 1.147, 22.268], [0.056, 6.448, 16.298], [1.626, 6.751, 18.434], [8.602, 3.731, 23.368], [5.177, 10.052, 19.736], [6.881, 8.828, 20.004], [10.373, 2.691, 17.74], [10.35, 1.144, 22.266], [5.1, 4.981, 21.782], [3.466, 6.095, 20.234], [5.792, 7.239, 14.472], [5.467, 2.26, 14.561], [2.523, 1.95, 13.695], [10.34, 0.104, 13.718], [7.117, 8.183, 12.421], [8.234, -0.106, 15.33], [10.249, 4.24, 12.281], [6.351, 3.894, 12.41], [2.069, 9.514, 18.574], [1.132, 3.992, 16.794], [5.457, 9.581, 16.058], [6.968, 2.237, 18.634], [4.184, 1.512, 13.631], [3.877, -0.148, 14.23], [5.257, 2.932, 18.798], [8.741, 1.518, 18.453], [10.479, 3.872, 19.37], [6.893, -0.027, 16.454], [6.932, 3.291, 14.085], [8.517, 5.741, 16.145], [7.212, 4.376, 15.513], [7.08, 5.597, 10.62], [2.896, 1.028, 16.303], [1.642, 0.342, 19.667], [5.537, 0.326, 9.782]]}, "run_times": ["melt and quench of 2 cells with the learned potential PET-MAD, 64 runs (169 atoms): 2,138 to 6,758 s each on 4 vCPUs (AMD EPYC, Intel Xeon).", "r²SCAN relaxation, 127 runs (169 atoms): 109 to 902 s each on 16 vCPUs (AMD EPYC, Intel Xeon).", "HSE06 single point, 4 runs (169 atoms): 449 to 876 s each on 16 vCPUs (AMD EPYC, Intel Xeon)."]}